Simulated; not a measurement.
{"formula": "RbMoO3(IO3)", "space_group": "Pna2_1", "property": "point defect", "of": {"defect": "O vacancy", "site": ["O", "4a", 0.0611, 0.5183, 0.9744]}, "method": {"name": "DD-RSH-CAM supercell at one k-point, with the atoms held where r²SCAN left them after a search in PBEsol, and corrected for its size", "program": "VASP 6.6.1, with our DFT code for the band gap and the permittivities, and pydefect 0.10.1 for the correction", "known_error": "Seven anion vacancies' levels were 0.2 eV from measured ones on average."}, "notes": ["Charges from +2 to 0 were calculated, in a supercell of 72 atoms whose images lie 10.7 Å apart. There, at one mean-value k-point, away from Γ, VASP relaxed ten defect structures with PBEsol, and then, with r²SCAN, the best at each charge that the defect held. A relaxation stops, often at its first step in the second functional, once it is predicted to gain under 4 meV more in the first or 8 meV in the second, and that gain is counted. One that runs out of steps may have up to 50 meV left. The size correction (after Kumagai and Oba) uses a static permittivity of 9 to 22 by axis. Of three sites it is on the one that is lowest at a charge of +2, by 0.42 and 0.46 eV in PBEsol. Its other charges were started only there, and on another site its levels may differ. Of the six sites that O has, only three were calculated.", "VASP then ran DD-RSH-CAM on four of the defect's structures and on the perfect cell, with the atoms held. Those are the states that were stable in r²SCAN or might become so, and the hybrid hasn't tested any other charge. The valence-band top is the perfect cell's highest level, moved by r²SCAN's step from its k-point to the true top, and the gap of 5.1 eV is DD-RSH-CAM's by our DFT code. These values leave out spin–orbit coupling, which hardly changes the ground state's gap. DD-RSH-CAM's share of exact exchange falls from 100% at short range to 26% at long range, which is the inverse of the crystal's electronic permittivity, and is half way between at 0.4 Å. Where a band edge is made of d levels whose shell isn't full, DD-RSH-CAM's gap can be far too wide: by 1 to 3 eV in the monoxides from MnO to NiO (Liu et al., 2020, J. Phys.: Condens. Matter 32, 015502). In our tests it is 0.7 eV too wide in TiO₂, whose shell is empty, and in LiCoO₂, whose cobalt has no moment, it is 6.5 eV where HSE06 gives 4.2.", "Only the nearest neighbours are listed, so longer bonds may be left out.", "The remaining notes are on the crystal's structure and ground state.", "The gap in r²SCAN is typically 20 to 30% too narrow, by our tests."], "caution": "Some of these results are doubtful; see the notes after them.", "structure": {"cell": {"a": 7.744, "b": 10.315, "c": 7.38}, "sites": [["Rb", "4a", 0.0198, 0.1193, 0], ["Mo", "4a", 0.0073, 0.4697, 0.2326], ["I", "4a", 0.2219, 0.7407, 0.0678], ["O", "4a", 0.0611, 0.5183, 0.9744], ["O", "4a", 0.0717, 0.1556, 0.5623], ["O", "4a", 0.1319, 0.6516, 0.6687], ["O", "4a", 0.1359, 0.6596, 0.2705], ["O", "4a", 0.2016, 0.3916, 0.2653], ["O", "4a", 0.2193, 0.39, 0.684]], "relaxed_in": "r²SCAN", "starting_structure": "a measured one from the Crystallography Open Database"}, "values": {"host_band_gap_eV": 5.12, "stable_charges": [2, 1, 0], "further_charges_may_be_stable": true, "transition_levels": [{"charges": "+2/+1", "above_valence_band_eV": 3.13, "below_conduction_band_eV": 1.99}, {"charges": "+1/0", "above_valence_band_eV": null, "below_conduction_band_eV": null}]}, "ground_state": {"method": "r²SCAN", "program": "our DFT code", "energy_above_hull_meV_per_atom": 0, "magnetic_order": "none"}, "notes_on_the_results": {"notes": ["As the Fermi level rises through the gap, the defect's charge goes from +2 to +1, then 0. (+2/+1) lies 3.13 eV above the valence-band top and 1.99 eV below the conduction-band bottom. (+1/0) isn't settled: at a charge of 0, a further electron may well be held like the one before it, but this method can't show by how much. It isn't known whether the defect can turn negative.", "Counting from the valence-band top, the study from r²SCAN's energies, in HSE06's gap of 3.8 eV, has (+2/+1) at 2.62 eV; (+1/0) not settled. That puts (+2/+1) 1.13 eV below HSE06's conduction-band bottom. That study's energy at a charge of +1 isn't plain r²SCAN's, whose self-interaction tends to spread a carrier. The trapped electron's energy is taken from its orbital, as calculated in the same structure without that carrier.", "At a charge of +2, one O atom nearby moves 2.0 Å, to lie between two empty sites, and then has 2 Mo at 1.87 to 1.97 Å. At a charge of +1, with one unpaired electron and 77% of the atoms' spin on one Mo, one O atom nearby moves 2.0 Å, to lie between two empty sites, and then has 2 Mo at 1.88 to 1.95 Å.", "At a charge of +1, DD-RSH-CAM leaves a force of 2.8 eV/Å, net of any in the perfect cell, on an atom, so that state might gain up to some tenths of an eV by relaxing. With self-interaction taken out, the study in r²SCAN traps an electron 1.13 eV from the conduction-band bottom, at a charge of +1. Methods can differ by half an eV or more on such a carrier, even on one structure.", "These further numbers aren't settled. By DD-RSH-CAM's own states, at +2, +1 and 0, (+1/0) lies 0.95 eV inside the conduction band."]}, "run_times": {"this_property": ["Our DFT code, r²SCAN DFPT permittivity and Born charges with their ground state (36 atoms, 36 k-points, further k-points of its own for the field's response): 66 s on 16 vCPUs (Intel Xeon).", "Our DFT code, RPA@r²SCAN dielectric matrix at one q-point with its ground state (36 atoms, 2 k-points, 2,460 empty bands, 100 eV screening cutoff): 2.0 min on 16 vCPUs (AMD EPYC).", "Our DFT code, DD-RSH-CAM single point (36 atoms, 3×3×3 k-mesh): 4.1 min on 32 vCPUs (Intel Xeon).", "Our DFT code, DD-RSH-CAM's screened stand-in single point with band energies (36 atoms, 3×3×3 k-mesh, bands at 2 k-points): 4.0 min on 32 vCPUs (Intel Xeon).", "Our DFT code, r²SCAN single point (36 atoms, 3×3×3 k-mesh): 49 s on 4 vCPUs (Intel Xeon).", "Our DFT code, HSE06 single point with band energies (36 atoms, 3×3×3 k-mesh, bands at 2 k-points): 3.5 min on 32 vCPUs (Intel Xeon).", "Our DFT code, r²SCAN single point with band energies (36 atoms, 32 k-points, bands at 4 k-points): 21 s on 16 vCPUs (Intel Xeon).", "Our DFT code, r²SCAN DFPT Γ-point phonons, permittivity and Born charges with their ground state (36 atoms, 36 k-points, further k-points of its own for the field's response): 7.3 min on 16 vCPUs (Intel Xeon).", "pydefect, finite-size charge corrections, 17 runs: 2 to 4 s each on 4 vCPUs (Intel Xeon), summing to 38 s.", "Its runs, timed or not, include those on the perfect crystal, and the semilocal search for the defect's structures."]}}